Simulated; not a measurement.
{"formula": "ReP2O7", "space_group": "P-1", "property": "refractive index and optical absorption", "method": {"name": "r²SCAN by independent particles, moved to HSE06's gap, without excitons, local fields, phonons or spin–orbit coupling", "program": "dft", "known_error": "We have no test on magnets, and in our tests on 54 other crystals with direct gaps over 1.2 eV, it missed the refractive index measured below the gap by 3% on average."}, "notes": ["In a magnet one shift for all transitions is crude, and those within an ion's own shell, which colour many such crystals, are missing. If p, d or f levels of Re form a band edge, spin–orbit coupling mixes them, which can brighten a weak or forbidden transition, though not one that parity forbids, and can shrink the spread between polarisations.", "Spin–orbit coupling, which is left out, may change the gap and this spectrum.", "The onsets share the error of HSE06's gap. In our one test on a magnet of a 4d or 5d metal HSE06's gap was about 2 eV wider than the measured one, and in 44 magnetic insulators of 3d metals it missed by 0.7 eV on average.", "The remaining notes are on the crystal's structure and ground state.", "With spin–orbit coupling a gap in r²SCAN is usually too narrow, so it needn't be nearer the real one than the gap without.", "The magnetic orders were compared without spin–orbit coupling, which is strong on Re, and can change which is lowest.", "r²SCAN can choose the wrong magnetic order, or give one to a crystal that really has none."], "caution": "The crystal's structure or ground state is in some doubt; see the notes after the results.", "values": {"refractive_index_at_long_wavelengths": 1.74, "electronic_permittivity": 3.01, "refractive_index_at_589_nm": 1.77, "refractive_index_at_589_nm_by_polarisation": {"nearly perpendicular to the ac plane": 1.74, "at 24° from c": 1.77, "at 23° from a": 1.8}, "birefringence_at_long_wavelengths": 0.052, "birefringence_at_589_nm": 0.06, "abbe_number": 29, "onset_of_direct_absorption_at_1_per_μm_eV": 3.48, "onset_above_band_gap_eV": 0.14, "onset_of_direct_absorption_at_10_per_μm_eV": 3.81, "direct_absorption_at_589_nm_per_μm": 0, "efficiency_of_an_ideal_solar_cell_0.5_μm_thick_by_direct_absorption_percent": 1.4}, "structure": {"cell": {"a": 4.88, "b": 6.988, "c": 8.15, "alpha": 91.68, "beta": 93.13, "gamma": 106.51}, "sites": [["Re", "1a", 0, 0, 0], ["Re", "1h", 0.5, 0.5, 0.5], ["P", "2i", 0.023, 0.6392, 0.2622], ["P", "2i", 0.3769, 0.7484, 0.8123], ["O", "2i", 0.137, 0.3316, 0.5883], ["O", "2i", 0.1114, 0.8225, 0.1621], ["O", "2i", 0.1897, 0.5303, 0.8577], ["O", "2i", 0.1918, 0.8891, 0.8234], ["O", "2i", 0.2839, 0.5694, 0.3059], ["O", "2i", 0.3726, 0.2067, 0.0603], ["O", "2i", 0.4578, 0.7339, 0.6355]], "relaxed_in": "r²SCAN", "starting_structure": "a calculated one from the Open Quantum Materials Database"}, "ground_state": {"method": "r²SCAN", "program": "dft", "energy_above_hull_meV_per_atom": 0, "magnetic_order": "antiferromagnetic"}, "notes_on_the_results": {"notes": ["Every transition is moved up by 1.32 eV, which makes the least direct gap 3.41 eV, as in HSE06. The band gap in HSE06 is 3.34 eV, and without phonons nothing is absorbed between the two.", "The transition across r²SCAN's least direct gap is weak: its Kane energy 2|p|²/m is 0.01 eV, as a mean over polarisations. No transition at that point up to 3.0 eV higher has a mean Kane energy of 1 eV.", "Some polarisation reaches 1 per μm at 3.45 eV, and at 3.53 eV all of them do, a spread of 0.09 eV. The first polarisation lies at 43° from c and the last at 39° from b, 85° apart.", "Up to 10 eV, the mean ε₂, smoothed by 0.1 eV, has peaks of 0.98 at 3.8 eV and 2.4 at 6.7 eV.", "The remaining notes are on the crystal's structure and ground state.", "The ground state's band edges weren't searched for again with spin–orbit coupling, so its gap with that may be too wide.", "Without a U, the gap in r²SCAN of a compound with moments on an open d shell can be several times too narrow."]}, "run_times": {"this_property": ["HSE06 single point with band energies (40 atoms, 18 k-points, bands at 7 k-points, spin-polarised): 95 s on 32 vCPUs (Intel Xeon).", "r²SCAN single point with independent-particle optics (40 atoms, 80 k-points, 270 bands, k·p interpolation between the k-points, spin-polarised): 1.7 min on 16 vCPUs (AMD EPYC).", "r²SCAN single point with independent-particle optics (40 atoms, 80 k-points, 1 k-point for the optics, 76 empty bands, spin-polarised): 39 s on 16 vCPUs (AMD EPYC).", "Together these used 88 vCPU-minutes."]}}